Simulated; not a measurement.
{"formula": "V4CTe5", "space_group": "C2/m", "property": "plasma frequency and Fermi velocity", "method": {"name": "r²SCAN+rVV10", "program": "The DFT code and BoltzTraP2 26.3.1", "known_error": "In our tests on 28 metals, its plasma frequencies missed the measured ones by 13% in the median and were mostly too high, most of all in the magnets Fe and FeSn, at 1.7 and 2.6 times the measured."}, "notes": ["BoltzTraP2 interpolated the bands from 7723 irreducible k-points. The sums over the Fermi surface are at 300 K, without spin–orbit coupling. The plasma frequency is Drude's, unscreened. All electrons are taken to have one mean free path λ, which isn't calculated. Correlations that make electrons heavier are left out.", "These are the figures of the magnetic order that is given, and can change much with that order.", "The remaining notes are on the crystal's structure and ground state.", "r²SCAN+rVV10 can give a metal moments that are too large, or that the real one lacks, and can choose the wrong order."], "caution": "Some of these results are doubtful; see the notes after them.", "values": {"plasma_frequency_eV": 1.17, "rms_fermi_velocity_1e5_m_per_s": 1.64, "resistivity_times_mean_free_path_1e-16_ohm_m2": 68.7, "lowest_plasma_frequency_eV": 0.62, "highest_plasma_frequency_eV": 1.79, "resistivity_times_mean_free_path_along_best_axis_1e-16_ohm_m2": 31.9, "resistivity_times_mean_free_path_along_worst_axis_1e-16_ohm_m2": 195}, "structure": {"cell": {"a": 17.02, "b": 3.432, "c": 7.448, "beta": 102.99}, "sites": [["V", "4i", 0.1171, 0, 0.0607], ["V", "4i", 0.4992, 0, 0.1811], ["C", "2a", 0, 0, 0], ["Te", "2c", 0, 0, 0.5], ["Te", "4i", 0.3387, 0, 0.1681], ["Te", "4i", 0.342, 0, 0.6649]], "relaxed_in": "r²SCAN+rVV10", "starting_structure": "a calculated one from the Alexandria database"}, "ground_state": {"method": "r²SCAN+rVV10", "program": "dft", "energy_above_hull_meV_per_atom": 183, "magnetic_order": "antiferromagnetic"}, "notes_on_the_results": {"notes": ["The plasma frequency is 1.79 eV along b, 0.70 at 22° from [10−1] and 0.62 at 21° from [101], with a root mean square of 1.17. On their own k-mesh, these sums have 0.41 states per eV and atom at the Fermi level.", "The resistivity times λ is 31.9 × 10⁻¹⁶ Ω m² along b, 138 at 15° from c and 195 at 15° from the normal to the bc plane, with a harmonic mean of 68.7.", "These figures aren't quite converged: between the two densest k-meshes that were used, the lowest, the middle and the highest plasma frequency differ by 0.00, 0.00 and 0.07 eV, and their root mean square by 3%."]}, "run_times": {"this_property": ["r²SCAN+rVV10 single point with band energies, 36 runs (20 atoms, 225 k-points, spin-polarised): from 82 s (bands at 64 k-points) to 4.3 min (bands at 429 k-points) on 16 vCPUs (AMD EPYC), summing to 1.8 h.", "BoltzTraP2, band interpolation and Boltzmann transport, 5 runs (20 atoms, 26 bands): from 3 s (64 irreducible k-points) to 47 s (2,761 irreducible k-points) on 4 vCPUs, summing to 71 s.", "BoltzTraP2, band interpolation and Boltzmann transport (20 atoms, 26 bands, 7,723 irreducible k-points): 3.3 min on 32 vCPUs (AMD EPYC).", "Together these used 31 vCPU-hours."]}}